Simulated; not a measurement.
{"formula": "La9AlSn2", "space_group": "P4/mmm", "property": "surface energy and work function", "of": {"face": "(1 0 1)", "terminations": ["half a plane of La, with LaAl at 0.79 Å beneath it as cut", "half a plane of La, with LaSn at 0.80 Å, 2 La at 1.59 Å and LaSn at 2.39 Å beneath it as cut"]}, "method": {"name": "r²SCAN on a slab", "program": "dft", "known_error": "In our r²SCAN tests on four faces of Fe and Ni, work functions were 0.25 to 1.0 eV too low, and Fe's mean surface energy matched measurement; other magnets' are untested."}, "notes": ["The slab was started in the crystal's magnetic order, and no other was tried at the face.", "The surface stress is rough: in our test on one face of a metal, it went from 0.8 to 1.9 N/m with the mesh and the thickness.", "The cut leaves half of one plane on each side, and a face that ends in a whole plane can have very different values.", "The slab's two sides differ, so its energy and stress are their means, and any pair of numbers is in the order of the terminations.", "The slab is bare and stoichiometric. A learned potential (PET-OMat) chose its cut and starting positions, from which r²SCAN relaxed it, with its middle held. A reconstruction may have been missed, and no other thickness was tried.", "The values leave out spin–orbit coupling."], "caution": "Some of these results are doubtful; see the notes after them.", "values": {"mean_surface_energy_J_per_m2": 0.9, "work_function_eV": [2.77, 2.76], "mean_tensile_surface_stress_averaged_over_directions_N_per_m": 1.1, "outer_atoms_move_out_from_slab_middle_A": [{"La": {"least": -0.39, "greatest": 0.17}}, {"La": {"least": -0.37, "greatest": 0.27}}]}, "structure": {"cell": {"a": 5.032, "c": 15.082}, "sites": [["La", "1a", 0, 0, 0], ["La", "2e", 0, 0.5, 0.5], ["La", "2g", 0, 0, 0.3315], ["La", "4i", 0, 0.5, 0.1641], ["Al", "1c", 0.5, 0.5, 0], ["Sn", "2h", 0.5, 0.5, 0.332]], "relaxed_in": "r²SCAN", "starting_structure": "a calculated one from the Alexandria database", "slab": {"atoms": 72, "thickness_A": 14.3, "surface_cell": {"a": 10.06, "b": 15.9, "gamma": 90.0}}}, "ground_state": {"method": "r²SCAN", "program": "dft", "energy_above_hull_meV_per_atom": 13, "magnetic_order": "ferromagnetic", "kind_of_order_is_decided_in_this_method": false}, "notes_on_the_results": {"notes": ["Relaxing moves La atoms by up to 1.2 Å, so the values are of a face that has rearranged, and may no longer end as it was cut.", "The cut breaks 17.5 La–La (3.53 to 3.58 Å), 11.3 La–Sn (3.56 to 3.57 Å) and 6.3 La–Al (3.53 to 3.56 Å) bonds per nm², for the two new faces together.", "Another cut of this face gives 0.9 J/m², as the mean of its two sides.", "Another cut of this face gives 0.89 J/m².", "The remaining notes are on the crystal's structure and ground state.", "The magnetic order is undecided, since the lowest states are too close to rank with confidence. DFT often gives a metal weak moments that the real one lacks, so this one's may not be real."]}, "run_times": {"this_property": ["The learned potential PET-OMat, first guess at the structure, which DFT may not use (12 atoms): 7 s on 4 vCPUs (AMD EPYC).", "The learned potential PET-OMat, screening and relaxations of candidate slabs, 3 runs (at most 96 atoms): from 35 s (1 face) to 2.5 min (13 faces) on 16 vCPUs (Intel Xeon), summing to 4.2 min.", "r²SCAN relaxation in a fixed cell, 4 runs (spin-polarised, cell with vacuum): from 1.8 min (12 atoms, 64 k-points, 5 steps) to 20 min (36 atoms, 24 k-points, 6 steps) on 16 vCPUs, summing to 31 min.", "r²SCAN relaxation in a fixed cell, 2 runs (72 atoms, 12 k-points, spin-polarised, cell with vacuum): 19 min (12 steps) and 68 min (9 steps) on 32 vCPUs.", "r²SCAN single point, 10 runs (spin-polarised): from 44 s (12 atoms, 605 k-points) to 17 min (36 atoms, 44 k-points, cell with vacuum) on 16 vCPUs, summing to 72 min.", "r²SCAN single point (72 atoms, 24 k-points, spin-polarised, cell with vacuum): 35 min on 32 vCPUs (Intel Xeon).", "Together these used 94 vCPU-hours.", "These runs were for 6 cuts of its faces together."]}}